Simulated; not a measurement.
{"property": "capture of carriers at a defect's level", "host": "α-quartz SiO₂", "formula": "SiO2", "space_group": "P3_221", "defect": "C on a site of Si next to an interstitial O", "symbol": "C_Si–O_i", "level": "(+1/0)", "method": "Every value is calculated by DFT, and not measured, in our plane-wave PAW DFT code. Each is under its method's name: the screened hybrid HSE06; DD-r²SCAN, which is r²SCAN with a share of 1/ε∞ = 0.417 of unscreened exact exchange; the middle-range hybrid HISS; or plain r²SCAN, whose gap is too narrow. The cell has 144 sites, on r²SCAN's lattice, with one mean-value k-point and smooth cutoffs centred on 510 eV (HSE06 and HISS) and 540 eV (DD-r²SCAN and r²SCAN). Each charge's start came from a search of many sites, shapes and spins in r²SCAN and HSE06, on an earlier build. HSE06 relaxed those starts. To find two states that a downhill path joins, one charge's structure is then given the other charge and relaxed. Each method relaxed both states at those spins, and followed each along the line through the minima, with closed shells kept unpolarised. Lower electronic states were searched for at both minima's structures, and not at the other points. The points take a looser SCF tolerance than the default, which moved a test's energy by under 0.2 meV. Where the carrier leaves its orbital on the defect, the difference of the two curves is extended as a straight line. Levels have Kumagai and Oba's correction (Phys. Rev. B 89, 195205), and count from that method's own band edges. The ions beyond the cell are added, as a second vibration that a point charge displaces, to the relaxation energies, Huang–Rhys factors, light, barriers and cross-sections. Cross-sections follow Alkauskas, Yan and Van de Walle (Phys. Rev. B 90, 075202), on each method's anharmonic curves. All take HSE06's electron–phonon coupling with the bands within 26 meV of the edge, uncorrected for the cell's charge, and a point charge's Sommerfeld factor at HSE06's harmonic mean mass. That analysis is by our own code. There is no spin–orbit coupling, dispersion term, vibrational entropy or narrowing of the gap by vibrations.", "lab_check": {"result": "This kind missed most of the marks that were set before it was compared with measurements. Only its levels passed. The figures are HSE06's, mostly for Si, Ge and GaN, and no gate oxide or silicon nitride was checked.", "levels": "Passed in HSE06 and DD-r²SCAN, and missed in the other two. 55 of 57 were found, and missed by 0.13 eV on average (10% of the gap), and by up to 0.67. DD-r²SCAN's missed by 0.13, HISS's by 0.18 and r²SCAN's by 0.28. Differences within a host missed by 0.14 eV, which is 90% of their mean size, though those over 0.2 eV had the right sign in 93% of pairs. The only three in oxides (Ga₂O₃ and ZnO) were all about 0.4 eV too shallow (34 to 71% of their depth). HSE06's gaps of GaN and AlN are 8% too narrow, and the other hybrids' 5 to 16% too wide. Oxides' gaps may be further off.", "relaxation_energies": "Missed. 20 were too large by 0.17 eV on average (53% of the measured mean), as an offset and not a factor, and the other hybrids' were larger still. In GaN about 0.07 eV of that comes from how the measured ones are defined. Changes within a host were good to 28%, and those over 0.1 eV had the right sign in 96% of pairs. Ten phonon energies were 37% too low, largely as they leave out the ions beyond the cell.", "light": "Missed. All 16 energies were too low, by 0.45 eV on average (17%; DD-r²SCAN's missed by 12% and HISS's by 11%) and by up to 1.3 in ZnO, though changes over 0.2 eV within a host all had the right sign. Ten widths in GaN were within 11% on average, but their order was unreliable.", "cross_sections": "Missed badly. 30 of 44 got a value. The 16 that release under three times their relaxation energy were off by a median factor of 10, and by up to 10⁵. The other 14 were off by a median factor of about 6,000, and by up to 10¹⁰ or more, nearly all too low, as were all 7 at attractive centres.", "barriers": "Missed. The cross-sections' own had a value for only 11, which missed by 0.02 eV on average, or as much as their size. Of the 16 classical barriers on the curves, 8 were under 0.1 eV, and the rest were 0.12 to 2.3 eV. So a high barrier or a small cross-section here doesn't show that the real capture is slow."}, "known_error": "A random sample, of 69 levels of 25 defects, was repeated in HSE06 in a cell about twice as large, at one k-point. In gaps over 2 eV the levels moved by 0.3% of the gap on average, the relaxation energies by 1.5% of their mean and the barriers by 5% of theirs. In narrower gaps those were 1.3%, 7% and 27%, the last mostly in a few cases. Cross-sections typically moved under twofold, but at worst by over 10⁵ (in Ge). By the later, fuller set of those repeats, about one in nine distances between the minima, and one in seven Huang–Rhys factors, moved by 10% or more. Searching 26 crossings in all coordinates changed their barriers by about 20% of their mean, and lowered 5 by over 0.1 eV. In a small cell, VASP's HSE06 repeated 172 sums of the two relaxation energies to 0.3% of their mean in the wider gaps, and to 0.5% in the narrower. In one more it ended in another electronic state, and was 55% higher. A barrier that rests on an extended curve is rough. Searching 61 defects again, with three times the random moves, found a lower state at 7 of their 183 stable charges (4%).", "definitions": "Q is the mass-weighted distance along the straight line from the higher charge's minimum (x = 0) to the lower's (x = 1). A charge's relaxation energy is its energy at the other's structure above its own minimum. Its phonon energy is from the cell's curvature along Q about that minimum, and its Huang–Rhys factor counts the phonons in its relaxation. A barrier on the curves is the least classical energy at which the two states meet, with the carrier at its band's edge. Tunnelling or a crossing off the line can make a real activation energy far lower, and a repulsive centre's field adds to it. Marcus's is (released − λ)²/4λ, for the mean relaxation energy λ, where the two are within twofold. A capture is inverted if it releases more than the final charge's relaxation energy. Light's energies are vertical ones, between the level and that band's edge. They're given where they lie in the gap and both charges keep the carrier on the defect, and don't show that it glows. A width is at half height, for a Gaussian. It takes one vibration along the line for all those in the cell, and so is narrower than they would give wherever soft and stiff ones both take part. A cross-section is for direct capture by many phonons alone, into one final structure, and is the coefficient over √(3kT/m), with the density-of-states mass. It leaves out capture through excited or hydrogen-like states, other vibrations, Auger capture and light, so a real one can be far larger. The carrier is taken to be in its band, though many oxides trap holes by themselves. A host's atom between the sites, with an empty site beside it, has sometimes just swung aside by about 1 Å, with its bonds whole. A small v is a vacancy.", "notes_with_values_in_HSE06_unless_they_name_another_method": ["Some of these results are doubtful; see the notes after them."], "band_gap_eV": {"HSE06": 7.82, "DD-r²SCAN": 10.58, "HISS": 8.97, "r²SCAN": 6.61}, "level_above_valence_band_eV": {"HSE06": 1.94, "DD-r²SCAN": 3.61, "HISS": 2.52, "r²SCAN": 1.16}, "distance_between_the_minima_u½Å": {"HSE06": 8.08, "DD-r²SCAN": 8.33, "HISS": 8.24, "r²SCAN": 8.1}, "longest_move_of_an_atom_Å": {"HSE06": 1.29, "DD-r²SCAN": 1.31, "HISS": 1.3, "r²SCAN": 1.31}, "part_of_each_relaxation_energy_from_ions_beyond_the_cell_eV": 0.33, "states": [{"charge": 1, "net_spin_μB": 1, "structure_in_HSE06": "One C lies 0.86 Å from a 4-fold site of Si, with 3 O at 1.27 to 1.28 Å. One O lies between the sites, with 1 O at 1.32 Å. Those two atoms are 3.01 Å apart.", "relaxation_energy_eV": {"HSE06": 2.08, "DD-r²SCAN": 2.48, "HISS": 2.35, "r²SCAN": 1.57}, "phonon_energy_meV": {"HSE06": 47, "DD-r²SCAN": 49, "HISS": 49, "r²SCAN": 45}, "Huang_Rhys_factor": {"HSE06": 40.0, "DD-r²SCAN": 46.0, "HISS": 44.0, "r²SCAN": 30.0}}, {"charge": 0, "net_spin_μB": 0, "structure_in_HSE06": "One O lies between the sites, with 1 C at 1.39 Å and 1 O at 1.42 Å. One C lies 0.52 Å from a 4-fold site of Si, with 4 O at 1.36 to 1.39 Å. Those two atoms are 1.39 Å apart.", "relaxation_energy_eV": {"HSE06": 3.57, "DD-r²SCAN": 3.79, "HISS": 3.76, "r²SCAN": 3.28}, "phonon_energy_meV": {"HSE06": 57, "DD-r²SCAN": 59, "HISS": 59, "r²SCAN": 52}, "Huang_Rhys_factor": {"HSE06": 60.0, "DD-r²SCAN": 61.0, "HISS": 61.0, "r²SCAN": 59.0}}], "electron_capture": {"reaction": "C_Si–O_i(+1) + e⁻ → C_Si–O_i(0)", "centre": "attractive", "energy_released_eV": {"HSE06": 5.88, "DD-r²SCAN": 6.97, "HISS": 6.45, "r²SCAN": 5.44}, "barrier_on_the_curves_eV": {"HSE06": "not found, as the level stops moving", "DD-r²SCAN": "not found, as the level stops moving", "HISS": "not found, as the level stops moving", "r²SCAN": "not found, as the level stops moving"}, "Marcus's_barrier_eV": {"HSE06": 0.82, "DD-r²SCAN": 1.17, "HISS": 0.94}, "emitted_light_eV": {"HSE06": 2.31, "DD-r²SCAN": 3.18, "HISS": 2.7, "r²SCAN": 2.17}, "absorbed_light_that_frees_the_carrier_eV": {"DD-r²SCAN": 9.45, "HISS": 8.81}, "no_cross_section": "The curves give none."}, "hole_capture": {"reaction": "C_Si–O_i(0) + h⁺ → C_Si–O_i(+1)", "centre": "neutral", "energy_released_eV": {"HSE06": 1.94, "DD-r²SCAN": 3.61, "HISS": 2.52, "r²SCAN": 1.16}, "barrier_rests_on_an_extended_curve_in": "HSE06 and r²SCAN", "barrier_on_the_curves_eV": {"HSE06": 0.02, "HISS": 0.01}, "Marcus's_barrier_eV": {"HSE06": 0.07, "DD-r²SCAN": 0.02, "HISS": 0.02}, "emitted_light_eV": {"DD-r²SCAN": 1.13, "HISS": 0.17}, "its_width_at_0_K_eV": {"DD-r²SCAN": 0.68}, "absorbed_light_that_frees_the_carrier_eV": {"HSE06": 5.51, "DD-r²SCAN": 7.4, "HISS": 6.28, "r²SCAN": 4.44}, "no_cross_section": "No usable electron–phonon coupling was obtained."}, "agreement_between_methods": {"the_level_lies": {"in the gap's lower half": "HSE06, DD-r²SCAN, HISS and r²SCAN"}, "the_electron's_capture_is": {"inverted": "HSE06, DD-r²SCAN, HISS and r²SCAN"}, "the_hole's_capture_is": {"not inverted": "HSE06 and r²SCAN", "inverted": "DD-r²SCAN and HISS"}, "range_of_λ_among_the_hybrids_as_percent_of_its_mean": 10}, "atoms_in_HSE06": {"orbital_that_takes_the_carrier": "By Löwdin's projections at x = 0.5 and one k-point, which can make like atoms differ, it has 54% on O1 (mostly p) and 43% on O5 (mostly p), and 0% on the half of the atoms that is furthest from the defect.", "bonds_and_near_distances_that_change_most_Å_from_+1_to_0": ["O5–C1 2.446 → 1.392", "Si1–O1 2.433 → 1.659", "Si1–O5 1.705 → 2.416", "O5–O1 1.319 → 1.422", "O3–C1 1.277 → 1.375", "O2–C1 1.270 → 1.369"], "columns": "atom | place at x = 0, in Å from the defect's middle | move to x = 1, in Å | moments at x = 0 and 1, in μB | Bader charges likewise", "nearest_atoms": ["C1 | -1.20 -0.82 -0.39 | 0.28 0.12 0.19 | 0.00 0.00 | 2.50 2.33", "O1 | 1.20 0.82 0.39 | 0.07 -1.28 0.11 | 0.68 0.00 | -0.15 -0.83", "O2 | -0.62 -1.56 -1.23 | 0.05 0.06 -0.01 | 0.00 0.00 | -1.42 -1.44", "O3 | -1.36 0.42 -0.63 | 0.36 0.18 0.01 | 0.00 0.00 | -1.41 -1.42", "O4 | -1.68 -1.31 0.69 | -0.38 0.15 -0.32 | 0.00 0.00 | -1.39 -1.42", "O5 | 0.89 -0.39 0.81 | -0.94 -0.38 0.09 | 0.27 0.00 | -0.71 -0.60", "Si1 | 2.09 -0.84 1.93 | 0.07 0.03 -0.08 | 0.02 0.00 | 3.33 3.33"]}, "curves_in_HSE06": {"columns": "x | Q in u½Å | the cell's energy in eV above its own minimum, of C_Si–O_i(+1) | of C_Si–O_i(0). Brackets mark a point that the curve leaves out, as one charge's electrons are changing their state there or before it, and a dash one that wasn't obtained.", "points": ["-0.37 | -2.96 | 2.568 | 4.874", "-0.26 | -2.14 | 1.385 | 3.927", "-0.17 | -1.40 | 0.599 | 3.392", "-0.09 | -0.72 | 0.161 | 3.183", "0.00 | 0.00 | 0.000 | 3.239", "0.10 | 0.81 | 0.182 | 3.580", "0.20 | 1.62 | 0.646 | 4.068", "0.30 | 2.42 | 1.196 | 4.475", "0.40 | 3.23 | 1.590 | 4.545", "0.50 | 4.04 | 1.671 | 4.107", "0.60 | 4.85 | 1.477 | 3.203", "0.70 | 5.65 | 1.209 | 2.072", "0.80 | 6.46 | 1.094 | 1.011", "0.90 | 7.27 | 1.279 | 0.268", "1.00 | 8.08 | (1.752) | 0.000", "1.07 | 8.67 | (2.195) | 0.147", "1.15 | 9.27 | (2.759) | 0.593", "1.23 | 9.93 | – | 1.378", "1.32 | 10.67 | – | 2.550"]}, "host_crystal": {"primitive_cell_Å": ["4.9192 0.0000 0.0000", "-2.4596 4.2602 0.0000", "0.0000 0.0000 5.4160"], "supercell_matrix": [[-2, 1, 0], [-2, -3, 0], [2, 1, 2]], "nearest_image_Å": 13, "means_over_directions_in_r²SCAN": {"optical_permittivity": 2.4, "static_permittivity": 4.5, "mean_longitudinal_optical_phonon_meV": 124}, "masses_of_one_band_and_valley_in_HSE06": {"electron": {"density_of_states": 0.49, "harmonic_mean": 0.49}, "hole": {"density_of_states": 4.2, "harmonic_mean": 3.0}}}, "notes_on_the_results": {"notes_with_values_in_HSE06_unless_they_name_another_method": ["This C_Si–O_i(0) lies 0.20 eV above the lowest that was found at that charge, and so is metastable. The level between the two charges' lowest states is at 1.74 eV from the valence band's edge.", "In HSE06, DD-r²SCAN, HISS and r²SCAN the level stops moving along the line before it reaches the conduction band. An excited state, which an extended curve may follow, or other motions could still take it there, so this doesn't show that electrons are captured slowly.", "In HSE06 the carrier changes its orbital on the defect between the minima. The curves keep to one orbital, so barriers beyond that change are less sure.", "In HSE06, DD-r²SCAN, HISS and r²SCAN a curve has a hump between the minima, so the straight line is a poor path, and its barriers, phonon energies and cross-sections may be far off.", "In r²SCAN the relaxation energy of C_Si–O_i(+1) is from a calculated point that the curves leave out, where the carrier has partly spread. The extended curve passes above it, at 2.09 eV, since the spreading lowers that point and the extension can overshoot, so the hole's barrier is rough.", "A level that involves a strongly relaxed state can depend on the cell. "]}, "run_times": ["HSE06 relaxation and search for lower electronic states in our DFT code, 4 runs (145 atoms): 19 to 31 s each on one H100.", "HSE06 in our DFT code: both charges' relaxations, the points of both curves, and the searches for lower electronic states (145 atoms): 176 s on one H100.", "HSE06 relaxation of the perfect supercell, and band edges in the primitive cell, in our DFT code (144 atoms): 15 s on one H200.", "HSE06 electron–phonon couplings with the band edges in our DFT code (145 atoms): 58 s on one H100.", "DD-r²SCAN in our DFT code: both charges' relaxations, the points of both curves, and the searches for lower electronic states (145 atoms): 254 s on one H100.", "DD-r²SCAN relaxation of the perfect supercell, and band edges in the primitive cell, in our DFT code (144 atoms): 14 s on one H200.", "HISS in our DFT code: both charges' relaxations, the points of both curves, and the searches for lower electronic states (145 atoms): 318 s on one H100.", "HISS relaxation of the perfect supercell, and band edges in the primitive cell, in our DFT code (144 atoms): 24 s on one H200.", "r²SCAN in our DFT code: both charges' relaxations, the points of both curves, and the searches for lower electronic states (145 atoms): 877 s on 32 vCPUs (AMD EPYC 9755).", "r²SCAN relaxation of the perfect supercell, and band edges in the primitive cell, in our DFT code (144 atoms): 10 s on 32 vCPUs (AMD EPYC)."]}